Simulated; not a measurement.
{"formula": "KZnBP2O8", "space_group": "C2/c", "property": "electric field gradients and quadrupole couplings", "method": {"name": "r²SCAN", "program": "dft", "known_error": "In our tests on 74 crystals, 83 quadrupole couplings of various elements lay typically 10% from the measured ones, and within 25% four times in five, though small ones can be far off."}, "notes": ["The gradients are for atoms at rest. Vzz is the tensor's principal value of largest size. A coupling is the size of eQVzz/h, for the isotope's tabulated quadrupole moment Q (Stone, IAEA, INDC(NDS)-0833, 2021). A site's number counts its element's sites in the structure's order.", "The remaining notes are on the crystal's structure and ground state.", "The gap in r²SCAN is typically 20 to 30% too narrow, by our tests."], "caution": "Some of these results are doubtful; see the notes after them.", "structure": {"cell": {"a": 12.571, "b": 12.775, "c": 8.442, "beta": 91.24}, "sites": [["K", "4e", 0, 0.0332, 0.25], ["K", "4e", 0, 0.4035, 0.25], ["Zn", "8f", 0.1251, 0.1885, 0.5627], ["B", "8f", 0.1841, 0.3903, 0.9256], ["P", "8f", 0.1298, 0.1802, 0.9394], ["P", "8f", 0.1913, 0.418, 0.5918], ["O", "8f", 0.0194, 0.135, 0.9631], ["O", "8f", 0.1246, 0.2987, 0.9819], ["O", "8f", 0.1356, 0.332, 0.4957], ["O", "8f", 0.1483, 0.4752, 0.0294], ["O", "8f", 0.1501, 0.4171, 0.7637], ["O", "8f", 0.1737, 0.1618, 0.7766], ["O", "8f", 0.1886, 0.0902, 0.4151], ["O", "8f", 0.2015, 0.1257, 0.0677]], "relaxed_in": "r²SCAN", "starting_structure": "a measured one from the Crystallography Open Database"}, "values": {"sites": {"K1": {"Vzz_1e21_V_per_m2": -2.23, "asymmetry": 0.11, "isotope": "39K", "quadrupole_coupling_size_MHz": 3.26, "highest_NQR_line_MHz": 1.63}, "K2": {"Vzz_1e21_V_per_m2": 1.82, "asymmetry": 0.29, "isotope": "39K", "quadrupole_coupling_size_MHz": 2.65, "highest_NQR_line_MHz": 1.34}, "Zn": {"Vzz_1e21_V_per_m2": 2.58, "asymmetry": 0.45, "isotope": "67Zn", "quadrupole_coupling_size_MHz": 7.61, "highest_NQR_line_MHz": 2.2}, "B": {"Vzz_1e21_V_per_m2": 0.132, "asymmetry": 0.36, "Vzz_axis": "at 65° to its shortest bond (to O)", "isotope": "11B", "quadrupole_coupling_size_MHz": 0.13, "highest_NQR_line_MHz": 0.066}, "P1": {"Vzz_1e21_V_per_m2": -2.37, "asymmetry": 0.9}, "P2": {"Vzz_1e21_V_per_m2": -2.55, "asymmetry": 0.62}, "O1": {"Vzz_1e21_V_per_m2": 9.39, "asymmetry": 0.2, "isotope": "17O", "quadrupole_coupling_size_MHz": 5.81, "highest_NQR_line_MHz": 1.73}, "O2": {"Vzz_1e21_V_per_m2": 12.0, "asymmetry": 0.41, "isotope": "17O", "quadrupole_coupling_size_MHz": 7.43, "highest_NQR_line_MHz": 2.16}, "O3": {"Vzz_1e21_V_per_m2": 9.19, "asymmetry": 0.51, "isotope": "17O", "quadrupole_coupling_size_MHz": 5.69, "highest_NQR_line_MHz": 1.63}, "O4": {"Vzz_1e21_V_per_m2": 12.5, "asymmetry": 0.38, "isotope": "17O", "quadrupole_coupling_size_MHz": 7.75, "highest_NQR_line_MHz": 2.26}, "O5": {"Vzz_1e21_V_per_m2": 12.8, "asymmetry": 0.3, "isotope": "17O", "quadrupole_coupling_size_MHz": 7.91, "highest_NQR_line_MHz": 2.33}, "O6": {"Vzz_1e21_V_per_m2": 9.58, "asymmetry": 0.25, "isotope": "17O", "quadrupole_coupling_size_MHz": 5.93, "highest_NQR_line_MHz": 1.76}, "O7": {"Vzz_1e21_V_per_m2": 8.86, "asymmetry": 0.37, "isotope": "17O", "quadrupole_coupling_size_MHz": 5.48, "highest_NQR_line_MHz": 1.6}, "O8": {"Vzz_1e21_V_per_m2": 12.3, "asymmetry": 0.42, "isotope": "17O", "quadrupole_coupling_size_MHz": 7.59, "highest_NQR_line_MHz": 2.21}}}, "ground_state": {"method": "r²SCAN", "program": "dft", "energy_above_hull_meV_per_atom": 0, "magnetic_order": "none"}, "notes_on_the_results": {"notes": ["By Löwdin's projections, B's p orbital along the axis of Vzz holds 0.57 electrons, and the two across it 0.58 each on average. These counts move charge from anions to cations, so they compare only between sites with like neighbours, and to about 0.03 electron. In our tests an imbalance of under 0.2 electron followed the gradient poorly.", "Where the asymmetry is near 1, Vzz's sign and axis say little."]}, "run_times": {"this_property": ["r²SCAN single point with electric field gradients (52 atoms, 54 k-points): 22 s on 16 vCPUs (AMD EPYC).", "r²SCAN single point (52 atoms, 54 k-points): 44 s on 16 vCPUs (AMD EPYC).", "Together these used 18 vCPU-minutes."]}}